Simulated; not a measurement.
{"step": "CH3NC(CH3)O* → CH3C(O)NCH2* + H*", "face": "Cu(111)", "about": "Part of a network of reactions for the thermal atomic layer deposition of Cu on itself. The slab was cut from the crystal at rev-vdW-DF2's lattice (a = 3.608 Å), and is 6.2 Å thick, with its lowest 50% of atoms held. In rev-vdW-DF2's tests of this slab with Cl, CO and an adatom, a finer k-mesh than the energies' moved an energy of adsorption by up to 0.02 eV (1.4%), a wider cell (where the site was the same) by 0.03 eV (2.2%), and more held layers by 0.04 eV (3.0%), where the percentages are of those energies' mean size.", "method": "Plane-wave PAW DFT in our DFT code. rev-vdW-DF2 made the structures and vibrations, from starts that learned potentials proposed, and r²SCAN+rVV10, optB88-vdW and RPBE are single points on those structures. optB88-vdW is close kin to rev-vdW-DF2, so their agreement shows little, and RPBE has no dispersion, so it binds large fragments too weakly. A star marks what is adsorbed. Each fragment is alone in its cell on a clean face, where a film that grows is crowded and rough. Energies are electronic, with no zero-point energy unless they say so. The slab is Cu64, with its lowest 32 atoms held, in a cell of 0.90 nm² by 25 Å, with a dipole correction. Its k-mesh is 2×2 shifted for structures and 4×4 shifted for energies, which are extrapolated from a Gaussian smearing of 0.2 eV. Each energy had a search for lower electronic states. rev-vdW-DF2's also tested for a magnet, and the other methods have spin only where it found one. Wavenumbers are with the slab held still, so by the reduced mass the stretch of a bond to one of its atoms is too low, by up to about half where that atom is much the lighter. Reactants and products are each at their lowest found, and apart, from runs that aren't among those timed here. Atoms count as bonded within 1.22 times the sum of their covalent radii plus 0.1 Å, and hollows of different stacking aren't told apart.", "search": "The learned potential PET-MAD began 18 scans and 40 guesses with the bonds half made, and refined the lowest, which it also tried at 24 other places. Another learned potential climbed from 32 copies of the lowest tops. DFT tried 2 of the lowest paths, and a lower one may exist. Moves between sites and conformers are taken to be faster than the step. One calculator jumped between all these structures, which is the likely cause of any warning on its trajectory's energy.", "known_errors": ["Against 15 barriers of small molecules on Ru, Rh, Ir and NiAl, derived from measurements (three are those of functionals that match molecular beams, one of them RPBE), the mean absolute error was 0.41 eV (46% of the mean size) in rev-vdW-DF2, 0.50 (55%) in r²SCAN+rVV10, 0.35 (39%) in optB88-vdW and 0.16 (18%) in RPBE. On average rev-vdW-DF2 put the 7 from the gas 0.56 eV (77%) too low, the 5 splittings on the surface 0.29 eV (31%) too low and the 3 recombinations 0.28 eV (22%) too high. In rev-vdW-DF2, 29 differences between them of over 0.2 eV (0.87 on average) were 58% off, and 86% had the right sign. So rev-vdW-DF2 missed our pass mark (0.2 eV and 25%, with differences under 50% off and 85% right in sign). RPBE met it. Trends between faces are barely tested. No measured case had a halogen, a precursor or a large ligand, or was on Mo or a silicide.", "A random 162 steps were searched again on PET-MAD alone, about three times as hard and from another seed. In rev-vdW-DF2 its top was over 0.1 eV lower (about 14% of a typical barrier) in 24, and that much higher in 11. Only 10 of the lower ones were converged saddles that lead to the products, and those were at most 0.5 eV lower.", "As a test of the program alone, VASP made r²SCAN+rVV10 single points on the same structures for 1099 steps of smaller fragments without spin. Its barriers differed from our DFT code's by a mean 0.004 eV (0.6% of their mean size), and by at most 0.03."], "outcome": "The top is a saddle that was converged on DFT's forces, with a negative curvature along its mode. DFT relaxations from its two sides gave the structures before and after it. Those could stop at 0.05 eV/Å, so either may be a shelf and no true minimum.", "top_above_the_reactants_eV": {"rev-vdW-DF2": 1.4, "r²SCAN+rVV10": 1.34, "optB88-vdW": 1.49, "RPBE": 1.66, "range": "0.32 eV, 22% of their mean size (0.15 eV without RPBE)"}, "reaction_energy_eV": {"rev-vdW-DF2": 0.74, "r²SCAN+rVV10": 0.58, "optB88-vdW": 0.83, "RPBE": 1.02, "range": "0.44 eV, 56% of their mean size (0.25 eV without RPBE)", "signs": "agree"}, "rates": {"about": "By transition-state theory, at kT/h over the highest in free energy of the top and the two sides, with no tunnelling, diffusion or count of equivalent paths. Where two fragments meet, a constant is per site, and is to be multiplied by both coverages. The adsorbate's atoms vibrate harmonically on a rigid slab, with imaginary modes and those under 50 cm⁻¹ raised to that, which understates the entropy of what is loosely bound.", "°C": [200, 300, 400], "forward": {"rev-vdW-DF2_zero_point_change_to_the_top_eV": -0.2, "rev-vdW-DF2_prefactor_over_the_top_at_300_°C_per_s": "1.3e+12", "log10_rate_constant_per_s": {"rev-vdW-DF2": [-0.7, 1.6, 3.2], "r²SCAN+rVV10": [-0.1, 2.1, 3.6], "optB88-vdW": [-1.7, 0.8, 2.5], "RPBE": [-3.5, -0.7, 1.3], "range": [3.4, 2.8, 2.3], "range_without_RPBE": [1.6, 1.3, 1.1]}}, "backward": {"rev-vdW-DF2_zero_point_change_to_the_top_eV": -0.04, "rev-vdW-DF2_prefactor_over_the_top_at_300_°C_per_s": "1.5e+13", "log10_rate_constant_per_s": {"rev-vdW-DF2": [6.6, 7.8, 8.6], "r²SCAN+rVV10": [5.4, 6.8, 7.8], "optB88-vdW": [6.5, 7.8, 8.6], "RPBE": [6.7, 7.9, 8.8], "range": [1.3, 1.1, 1.0], "range_without_RPBE": [1.2, 1.0, 0.8]}}}, "in_rev-vdW-DF2": {"apart": {"CH3NC(CH3)O*": "N to 1 Cu; O to 1 Cu", "CH3C(O)NCH2*": "C to 1 Cu; N to 2 Cu; O to 1 Cu", "H*": "H to 3 Cu"}, "along_the_path": {"before": {"eV_against_the_top_on_the_structures_mesh": -1.37, "parting_C1–H4_Å": 1.1, "bonded": "N to 1 Cu; O to 1 Cu"}, "top": {"eV_against_the_top_on_the_structures_mesh": 0.0, "parting_C1–H4_Å": 1.85, "bonded": "C to 1 Cu; H to 2 Cu; N to 1 Cu; O to 1 Cu"}, "after": {"eV_against_the_top_on_the_structures_mesh": -0.38, "parting_C1–H4_Å": 2.86, "bonded": "C to 1 Cu; H to 3 Cu; N to 1 Cu; O to 1 Cu"}}, "at_the_top": {"bonds_to_the_slab_Å": {"C1–Cu(s)": [2.25], "H4–Cu(s)": [1.61, 1.79], "N5–Cu(s)": [2.0], "O11–Cu(s)": [2.02]}, "own_bonds_Å": {"C1–N5": 1.39, "N5–C6": 1.35, "C6–C7": 1.51, "C6–O11": 1.27}, "bader_charge_e": -0.66, "bader_charges_e": {"C1": 0.29, "N5": -1.15, "C6": 1.27, "C7": 0.01, "O11": -1.13}, "work_function_eV": {"clean": 5.02, "with_it": 4.1}, "d_band_centre_of_the_bonded_atoms_when_clean_eV": -2.44, "largest_move_of_a_slab_atom_Å": 0.12, "wavenumbers_cm-1": "652i 52 97 102 131 157 210 223 310 379 455 542 560 599 625 838 957 990 1005 1120 1164 1332 1356 1403 1405 1426 1438 1474 2942 2979 3008 3059 3067", "structure_Å": "C1 0.00 0.00 2.22; H2 0.10 1.09 2.29; H3 0.55 -0.53 3.00; H4 1.31 -0.81 1.19; N5 -1.26 -0.47 1.87; C6 -1.88 -1.46 2.55; C7 -1.37 -1.92 3.89; H8 -1.13 -1.07 4.55; H9 -2.13 -2.55 4.36; H10 -0.45 -2.51 3.75; O11 -2.92 -2.03 2.08; Cu(s) 0.70 0.20 0.09; Cu(s) 1.91 -2.03 0.03; Cu(s) -1.92 0.17 0.09; Cu(s) -3.24 -2.06 0.09"}}, "run_times": ["a search for a fragment's poses with the learned potential PET-MAD (75 atoms): 771 s on 16 vCPUs (Intel Xeon).", "a search for a step's saddles with the learned potential PET-MAD (75 atoms): 544 s on 16 vCPUs (Intel Xeon).", "rev-vdW-DF2 search for a saddle and its ends in our DFT code, with the learned potential PET-MAD choosing the steps (75 atoms): 778 s on 16 vCPUs (AMD EPYC).", "rev-vdW-DF2 relaxation of a slab in our DFT code (64 atoms): 33 s on 16 vCPUs (AMD EPYC).", "rev-vdW-DF2 single point on a slab in our DFT code, with a search for lower electronic states, 3 runs (64 to 75 atoms): 22 to 1,931 s each on 16 vCPUs (AMD EPYC, Intel Xeon).", "r²SCAN+rVV10 single point on a slab in our DFT code, with a search for lower electronic states, 2 runs (64 to 75 atoms): 210 to 288 s each on 16 vCPUs (AMD EPYC).", "optB88-vdW single point on a slab in our DFT code, with a search for lower electronic states, 2 runs (64 to 75 atoms): 73 to 129 s each on 16 vCPUs (Intel Xeon).", "RPBE single point on a slab in our DFT code, with a search for lower electronic states, 2 runs (64 to 75 atoms): 50 to 63 s each on 16 vCPUs (AMD EPYC).", "searches for saddles and their ends with a learned potential, and not DFT (75 atoms): 25 s on one shared H100.", "rev-vdW-DF2 force constants of an adsorbate by finite differences in our DFT code, 2 runs (75 atoms): 499 to 1,003 s each on 16 vCPUs (Intel Xeon)."]}